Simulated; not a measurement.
{"formula": "WCr2B4", "space_group": "Immm", "property": "magnetic ground state among collinear orders", "method": {"name": "r²SCAN", "program": "dft", "known_error": "On metals of V to Ni other than oxides and halides in our tests, it told rightly whether a magnet has a net moment or is an antiferromagnet in 82 of 96, made strong magnets' net moments 14% too large on average, and gave moments to 13 of 22 that have no magnetic order. Its competing phases and elements may have used any of our builds. Put on one zero, their energies agreed within 0.13 meV per atom in nine of ten, but about one magnetic run in fifty ended in another state."}, "notes": ["The moments are spins alone, and a site's is that within a sphere whose radius is about 0.4 of its atom's shortest bond.", "The values with spin–orbit coupling rest on a further run, with no atom moved and the spins started along c. All the others leave it out.", "r²SCAN puts the magnetic metals Cr, Fe and Co too low in energy beside many of their compounds, so one that has been made can seem unstable, most of all where that element is among its competing phases.", "Plain r²SCAN's moments in the antiferromagnetic metals that we tested were about right where the measured ones are large, but 1 to 2 μB too high where those are about 2 μB or less. Plain r²SCAN also gives moments, small or large, to many metals that have no magnetic order."], "caution": "Some of these results are doubtful; see the notes after them.", "structure": {"cell": {"a": 2.975, "b": 3.15, "c": 13.035}, "sites": [["W", "2a", 0, 0, 0], ["Cr", "4j", 0.5, 0, 0.1856], ["B", "4i", 0, 0, 0.4292], ["B", "4j", 0.5, 0, 0.3555]], "relaxed_in": "r²SCAN", "starting_structure": "a calculated one from the Alexandria database"}, "values": {"magnetic_order": "antiferromagnetic", "kind_of_order_is_decided_in_this_method": true, "net_moment_μB_per_formula_unit": 0.0, "site_moments_μB": {"W": [0.04, -0.04], "Cr": [1.69, -1.69]}, "with_spin_orbit": {"sizes_of_spin_moments_μB": {"Cr": 1.69}}, "without_it_on_the_same_k_points": {"sizes_of_spin_moments_μB": {"Cr": 1.7}}, "list_of_orders": [{"order": "the ground state's order (spins opposed in half of the Cr–Cr pairs at 2.75 Å, none at 3.14 Å and all at 4.79 Å)", "energy_meV_per_magnetic_atom": -61}, {"order": "spins opposed in half of the Cr–Cr pairs at 2.75 Å, all at 3.14 Å and all at 4.79 Å", "energy_meV_per_magnetic_atom": -43}, {"order": "spins opposed in half of the Cr–Cr pairs at 2.75 Å, half at 3.14 Å and all at 4.79 Å", "energy_meV_per_magnetic_atom": -35}, {"order": "spins opposed in half of the Cr–Cr pairs at 2.75 Å, none at 3.14 Å and none at 4.79 Å", "energy_meV_per_magnetic_atom": -29}, {"order": "parallel spins (1.4 μB on Cr)", "energy_meV_per_magnetic_atom": 0}, {"order": "spins opposed in all of the Cr–Cr pairs at 2.75 Å, none at 3.14 Å and none at 4.79 Å (1.3 μB on Cr)", "energy_meV_per_magnetic_atom": 53}]}, "ground_state": {"method": "r²SCAN", "program": "dft", "energy_above_hull_meV_per_atom": 41}, "notes_on_the_results": {"notes": ["By their coarse meshes of k-points, the list's energies can be several meV off.", "Spins are opposed in half of the Cr–Cr pairs at 2.74 Å and in all at 2.97 Å. The spins form (101) layers 1.1 to 1.8 Å apart, two up and two down.", "This is the lowest state found from 17 collinear starts. The list's distances and energies, per Cr, are from rougher runs with fewer k-points, on the structure relaxed from parallel spins. With the two compared states relaxed and with the full k-points, this state lies 66 meV per Cr below parallel spins. The list leaves out further states, from +22 up."]}}